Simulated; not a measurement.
{"formula": "TaW7", "space_group": "P4/mmm", "property": "surface energy and work function", "of": {"face": "(1 0 1)", "terminations": ["2 W, with 2 W at 0.92 Å and 2 W at 1.84 Å beneath it as cut", "TaW, with 2 W at 0.92 Å beneath it as cut"]}, "method": {"name": "r²SCAN on a slab", "program": "dft", "known_error": "In our r²SCAN tests, work functions were 0.2 eV too low on average and up to 0.7 (37 faces of 16 crystals), and five elements' mean surface energies within 21% of measurement; compounds' are untested."}, "notes": ["The surface stress is rough: in our test on one face of a metal, it went from 0.8 to 1.9 N/m with the mesh and the thickness.", "The cut breaks 48.5 W–W (2.75 to 3.22 Å) and 20.0 Ta–W (2.77 to 3.19 Å) bonds per nm², for the two new faces together.", "The slab's two sides differ, so its energy and stress are their means, and any pair of numbers is in the order of the terminations.", "The slab is bare and stoichiometric. A learned potential (PET-OMat) chose its cut and starting positions, from which r²SCAN relaxed it, with its middle held. A reconstruction may have been missed, and no other thickness was tried.", "The values leave out spin–orbit coupling."], "structure": {"cell": {"a": 4.498, "c": 6.374}, "sites": [["Ta", "1a", 0, 0, 0], ["W", "1b", 0, 0, 0.5], ["W", "1c", 0.5, 0.5, 0], ["W", "1d", 0.5, 0.5, 0.5], ["W", "4i", 0, 0.5, 0.2524]], "relaxed_in": "r²SCAN", "starting_structure": "a calculated one from the Open Quantum Materials Database", "slab": {"atoms": 24, "thickness_A": 11.0, "surface_cell": {"a": 4.5, "b": 7.8, "gamma": 90.0}}}, "values": {"mean_surface_energy_J_per_m2": 3.86, "work_function_eV": [4.25, 3.94], "mean_tensile_surface_stress_averaged_over_directions_N_per_m": 2.2, "outer_atoms_move_out_from_slab_middle_A": [{"W": -0.28}, {"W": -0.27, "Ta": -0.18}]}, "ground_state": {"method": "r²SCAN", "program": "dft", "energy_above_hull_meV_per_atom": 2, "magnetic_order": "none"}, "notes_on_the_results": {"notes": ["Another cut of this face gives 3.91 J/m², as the mean of its two sides.", "Another cut of this face gives 3.93 J/m²."]}, "run_times": {"this_property": ["The learned potential PET-OMat, first guess at the structure, which DFT may not use (8 atoms): 9 s on 4 vCPUs (AMD EPYC).", "The learned potential PET-OMat, screening and relaxations of candidate slabs, 4 runs (at most 112 atoms): from 16 s (1 face) to 87 s (13 faces) on 16 vCPUs, summing to 2.8 min.", "r²SCAN relaxation in a fixed cell (24 atoms, 54 k-points, cell with vacuum, 5 steps): 4 s on one H100 GPU.", "r²SCAN relaxation in a fixed cell, 5 runs (cell with vacuum): from 15 s (16 atoms, 81 k-points, 4 steps) to 2.1 min (48 atoms, 25 k-points, 6 steps) on 16 vCPUs (AMD EPYC), summing to 6.0 min.", "r²SCAN single point, 5 runs: from 23 s (8 atoms, 1,755 k-points) to 2.8 min (24 atoms, 117 k-points, cell with vacuum) on 4 vCPUs, summing to 5.7 min.", "r²SCAN single point, 6 runs: from 20 s (16 atoms, 1,001 k-points) to 1.7 min (48 atoms, 49 k-points, cell with vacuum) on 16 vCPUs (AMD EPYC), summing to 5.7 min.", "Together these used 4.3 vCPU-hours and 4 s of an H100.", "These runs were for 6 cuts of its faces together."]}}